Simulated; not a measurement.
{"formula": "LaSn2S4", "space_group": "Cmcm", "property": "plasma frequency and Fermi velocity", "method": {"name": "r²SCAN+rVV10", "program": "The DFT code and BoltzTraP2 26.3.1", "known_error": "In our tests on 28 metals, its plasma frequencies missed the measured ones by 13% in the median and were mostly too high, most of all in the magnets Fe and FeSn, at 1.7 and 2.6 times the measured."}, "notes": ["BoltzTraP2 interpolated the bands from 124 irreducible k-points. The sums over the Fermi surface are at 300 K, without spin–orbit coupling. The plasma frequency is Drude's, unscreened. All electrons are taken to have one mean free path λ, which isn't calculated. Correlations that make electrons heavier are left out."], "structure": {"cell": {"a": 3.976, "b": 12.841, "c": 13.305}, "sites": [["La", "4c", 0, 0.1134, 0.25], ["Sn", "8f", 0, 0.3686, 0.0644], ["S", "4a", 0, 0, 0], ["S", "4c", 0, 0.4544, 0.25], ["S", "8f", 0, 0.2767, 0.6216]], "relaxed_in": "r²SCAN+rVV10", "starting_structure": "a calculated one from the Alexandria database"}, "values": {"plasma_frequency_eV": 2.42, "rms_fermi_velocity_1e5_m_per_s": 3.58, "resistivity_times_mean_free_path_1e-16_ohm_m2": 32.4, "lowest_plasma_frequency_eV": 1.78, "highest_plasma_frequency_eV": 3.0, "resistivity_times_mean_free_path_along_best_axis_1e-16_ohm_m2": 23.4, "resistivity_times_mean_free_path_along_worst_axis_1e-16_ohm_m2": 57.4}, "ground_state": {"method": "r²SCAN+rVV10", "program": "dft", "energy_above_hull_meV_per_atom": 126, "magnetic_order": "none"}, "notes_on_the_results": {"notes": ["The plasma frequency is 3.00 eV along a, 2.33 along b and 1.78 along c, with a root mean square of 2.42. On their own k-mesh, these sums have 0.42 states per eV and atom at the Fermi level.", "The resistivity times λ is 23.4 × 10⁻¹⁶ Ω m² along a, 30.9 along b and 57.4 along c, with a harmonic mean of 32.4."]}, "run_times": {"this_property": ["r²SCAN+rVV10 single point with band energies, 3 runs (14 atoms, 180 k-points): from 7 s (bands at 54 k-points) to 28 s (bands at 320 k-points) on 16 vCPUs, summing to 54 s.", "BoltzTraP2, band interpolation and Boltzmann transport, 2 runs (14 atoms): 3 s (3 bands, 54 irreducible k-points) and 3 s (4 bands, 124 irreducible k-points) on 4 vCPUs (AMD EPYC).", "Together these used 15 vCPU-minutes."]}}